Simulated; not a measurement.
{"title": "Selective deposition: binding and first reactions of SiHCl₃ [trichlorosilane] on bare Si(100), with buckled dimers (p(2×2))", "notation": "A star marks what is bound to the surface.", "series": [{"series": "Selective deposition: SiHCl₃ [trichlorosilane] on each surface", "what_changes": "the surface"}, {"series": "Selective deposition: each precursor on bare Si(100), with buckled dimers (p(2×2))", "what_changes": "the precursor"}], "method": {"slab": "The slab was cut from the bulk crystal, with 7 atomic layers and an H-capped back. The lowest 2 layers and their H are held. For this record DFT relaxed all but the 32 held atoms of the slab's 72 (Si₅₆H₁₆), in a periodic cell of 10.87 by 10.87 Å at 90° (1.18 nm²) that is 27.5 Å high.", "dft": "Plane-wave PAW DFT, with a cutoff of 510 eV (around which the plane waves fade out), a 2×2 mesh of k-points shifted from Γ by 0.5 and 0.5 of a step, Gaussian smearing of 0.01 eV and a dipole correction. Each gas is one molecule in a box, at the same cutoff. Structures were converged on r²SCAN+rVV10's own forces, to 0.03 eV/Å unless a doubt says otherwise, by our optimiser, in which a learned potential only chooses the next point. Each energy is then a single point with a search for lower electronic states, magnetic ones included. The values in HSE06-D3(BJ), optB88-vdW and rev-vdW-DF2 are such single points on r²SCAN+rVV10's structures, and not those methods' own minima or saddles. ωB97M-V was run only where r²SCAN+rVV10 gives the slab a gap of over 1.2 eV in all the states concerned.", "search_for_poses": "Poses of the whole molecule were proposed by the learned potential PET-MAD-S 1.6.0 and another learned potential, from 208 starts and by brief heating. DFT relaxed 7 of the lowest. The bound state is the lowest that stayed whole, of those and of the reactions' own starts, and a lower one may exist.", "search_for_reactions": "The sorts of reaction were chosen by rule, from the molecule's groups and the face's sites. Each was searched with the potential PET-MAD (PET-MAD-S 1.6, learned from r²SCAN without spin), with D3(BJ) added, from many docked starts at a few sites of each kind and from the lowest poses, by climbing from half-made bonds and by driving them. A second search with a learned potential proposed further paths. DFT followed the likeliest paths of the likeliest sorts, going by their tops and by how firmly their products are held. A product is its own path's, and a lower one may lie at another site. A saddle has a negative curvature in DFT, and was followed down on both sides. No barrier was searched for between the gas, the bound state and a path's own start. A lower path, or another reaction altogether, may exist.", "warnings": "The optimiser's points go through the program's interface for dynamics, which can warn of a trajectory's energy whenever the search jumps to an unrelated structure. A real change of electronic state at a given structure shows against its single point, and is then listed as a doubt.", "states": "All of these are r²SCAN+rVV10's, unless a key names another method. An atom's number is its place in the cell, and a bonded neighbour is any atom within about 1.3 times the sum of the covalent radii, which at a saddle can be a mere contact. Energies count from the surface before the step, with any arriving gas far away. An imaginary wavenumber is from DFT's curvature along a direction that the optimiser's model gave, so its size is a lower limit. Bader's charges are left out where their basins were doubtful, and on a slab with covalent bonds between like atoms, where their signs can mislead. Löwdin's are on another scale, and are too positive by the electrons that their orbitals miss, as their mean shows. A slab's gap and edges are those of the whole thin slab at its k-points, surface states and underside included, so they aren't the material's own. Those points omit Γ, so they can overstate even the slab's gap, and serve only to compare states. Where a molecule has no bound empty level, its LUMO is a state of its box. The dipole is the whole cell's, and is positive where its positive end is on top. Lists of vibrations hold the other atoms still, and so can give a smaller imaginary one. Positions are those of the molecule and the atoms that hold it, with the vacuum along +z."}, "known_errors": ["This method's transition states missed our check against measurements: r²SCAN+rVV10 put 18 of 19, mostly of small molecules on silicon and metals, lower against the gas than experiments do, and was off by 0.38 eV on average (76% of their mean size, or 3.7 decades in a rate at 250 °C), and rev-vdW-DF2 by 0.30 eV (59%). A second check judged r²SCAN+rVV10's mean errors by pass marks that we fixed beforehand. Its measurements are mostly of small molecules, and its desorptions mostly of weakly bound ones, near 200 K. The 55 free-energy barriers to desorption from metals were 22% off, mostly too high, which passes, but is no better than guessing one value for all (rev-vdW-DF2 was 30% off, mostly too low, and misses). Without Au and Ag r²SCAN+rVV10's error is 32%, which would miss. The 31 on bare oxides and graphite were 18% off, which passes (rev-vdW-DF2 was 29% off, and misses). The 20 prefactors of desorption were 1.5 decades off, mostly too high, which only just passes, but is no better than guessing one value for all. The 16 free-energy barriers to a first reaction on metals were 26% off, mostly too low, which misses (rev-vdW-DF2 was 26% off, mostly too low, and misses). The 14 free-energy barriers to a layer's decomposition on metals were 51% off, mostly too high, which misses, and is no better than guessing one value for all (rev-vdW-DF2 was 50% off, and misses). The worst was four times too high, in a perfect layer that left its fragments no free site, and 3 more layers gave no value. The 10 chances that a precursor reacts at a collision were 4.2 decades off, too high in 8, which misses, and is no better than guessing one value for all (rev-vdW-DF2 was 4.0 decades off, too high in 8, and misses). About half of those references are our estimates from the dose that saturates a face, whereas the calculation is for its best site. The 12 chances that H₂ or CH₄ reacts at a collision with a metal were 1.6 decades off, too high in 12, which passes (rev-vdW-DF2 was 1.0 decades off, too high in 10, and passes). The 43 full layers' densities were 27% off, which misses. On metals the outcome was right for 42 of 43 molecules that react on heating, and 18 of 27 that leave whole, which misses. Another 5 of its slowest cases hadn't ended. No rate was checked for a precursor of Mo, Ru or Hf, on a native oxide, or for any precursor on a layer.", "In r²SCAN+rVV10, 39 bound states moved by 0.02 eV on average (1% of the binding), and by 0.2 eV at most. The tops of 34 fastest reactions moved by 0.11 eV (11% of the barrier): four were lower by 0.1 to 0.5 eV, and three were higher, the worst by 0.8 and 1.2 eV. Once a slower reaction's top fell by 0.5 eV, which made it the fastest. Both searches share their potentials and their rules for sites, so they can miss the same path.", "Outside the rates, energies are electronic ones, extrapolated to no smearing, with no zero-point, thermal or entropy terms and no spin–orbit coupling. They hold for this slab and coverage, and the slab's size wasn't varied for this case.", "The face is one ideal slab, without steps, defects or impurities other than any that its description names, and it carries one such molecule in each cell.", "These are calculated steps on ideal slabs, and no forecast of whether or where a film grows, even where the methods agree. A rule that we built on such steps called 22 of 50 published cases of selective deposition rightly (44%), where always saying “no selectivity” gets 25."], "doubts": ["The p(2×2) buckling stands in for the real face's closely related c(4×2).", "Scissions were searched for within a row of dimers. One across the trough between two rows is given only if a pose fell that way, and its top might be lower, as one molecule's was by 0.25 eV."], "binding": {"value": {"quantity": "adsorption energy, which is negative where it binds. With its sign turned it's the barrier to desorption, if none lies in the way of adsorption", "eV": {"r²SCAN+rVV10": -0.42, "HSE06-D3(BJ)": -0.61, "optB88-vdW": -0.54, "rev-vdW-DF2": -0.43}, "agreement": "The slab's 4 methods with dispersion agree on the sign, and span 0.19 eV, or 45% of r²SCAN+rVV10's value."}, "relaxed_poses_above_the_lowest_in_r²SCAN+rVV10_eV": "0.00 (it reacted), 0.00 (it reacted), 0.17 (it reacted), 2.03, 2.03, 2.03, 2.03. These are the relaxations' own energies, before any search for a lower magnetic state.", "held_by": "no bond or hydrogen bond, going by distances", "shortest_distances_Å": {"its Cl to the face's Si": 3.05}, "states": {"the surface alone": {"bonded_neighbours_Å": {"Si43": "Si51 2.33, Si36 2.38, Si52 2.39, Si39 2.39", "Si51": "Si46 2.33, Si43 2.33, Si56 2.34"}, "loewdin_charges_e": {"Si43": 0.05, "Si51": 0.24, "mean of all atoms": 0.04}, "gap_eV": {"r²SCAN+rVV10": 0.45, "HSE06-D3(BJ)": 0.81}, "band_edges_from_the_vacuum_eV": {"r²SCAN+rVV10": {"highest_filled": -5.35, "lowest_empty": -4.9}, "HSE06-D3(BJ)": {"highest_filled": -5.51, "lowest_empty": -4.7}}, "dipole_e_Å": -0.23}, "the free molecule": {"bonded_neighbours_Å": {"Cl75": "Si73 2.03", "Cl76": "Si73 2.03"}, "loewdin_charges_e": {"Cl75": -0.22, "Cl76": -0.22, "mean of all atoms": 0.07}, "homo_lumo_gap_eV": {"r²SCAN+rVV10": 7.45, "HSE06-D3(BJ)": 8.21}}, "the bound molecule": {"bonded_neighbours_Å": {"Si43": "Si51 2.34, Si36 2.37, Si39 2.38, Si52 2.39", "Si51": "Si46 2.33, Si43 2.34, Si56 2.36", "Cl75": "Si73 2.03", "Cl76": "Si73 2.06"}, "loewdin_charges_e": {"Si43": 0.04, "Si51": 0.25, "Cl75": -0.2, "Cl76": -0.18, "mean of all atoms": 0.04}, "gap_eV": {"r²SCAN+rVV10": 0.49, "HSE06-D3(BJ)": 0.85}, "dipole_e_Å": -0.05}}, "vibrations": {"method": "r²SCAN+rVV10, harmonic, with imaginary wavenumbers written as negative", "moving_atoms": "HCl3Si", "zero_point_energy_less_the_reactants_eV": 0.01, "wavenumbers_per_cm": [2310, 785, 772, 596, 561, 477, 243, 176, 170, 54, 42, 34, 28, 23, 11]}, "positions_Å": "Si36 2.72 13.59 12.22; Si39 5.43 10.87 12.50; Si43 4.07 12.38 13.74; Si46 1.21 9.51 13.75; Si51 2.03 11.55 14.53; Si52 4.98 14.02 15.21; Si56 0.44 13.15 15.25; Si73 2.31 9.13 18.09; H74 0.90 9.53 18.08; Cl75 3.03 9.07 19.98; Cl76 3.40 10.51 17.04; Cl77 2.53 7.30 17.23"}, "notes_on_the_binding": ["HSE06-D3(BJ)'s values are less sure, since the program warned of the surface alone and the bound molecule (dispersion reference change)."], "reactions": [{"sort": "scission of its Si–Cl bond", "equation": "SiHCl₃ → SiHCl₂* + Cl*", "reacting_bonds": {"where_the_path's_search_began": "with the molecule's Si brought to a Si atom bonded to three Si, and its Cl to a Si atom bonded to three Si, across the bond between those", "bonds_to_form": ["Si73–Si50", "Cl76–Si53"], "bonds_to_break": ["Si73–Cl76"], "bonds_free_to_break_or_stay": ["Si50–Si53"]}, "outcome": "One saddle was found on the path.", "values": [{"quantity": "barrier, from the bound molecule to the highest saddle", "eV": {"r²SCAN+rVV10": 0.16, "HSE06-D3(BJ)": 0.17, "optB88-vdW": 0.24, "rev-vdW-DF2": 0.2}, "agreement": "The slab's 4 methods with dispersion span 0.08 eV, or 50% of r²SCAN+rVV10's value."}, {"quantity": "energy of the highest saddle, from the reactants apart", "eV": {"r²SCAN+rVV10": -0.26, "HSE06-D3(BJ)": -0.44, "optB88-vdW": -0.3, "rev-vdW-DF2": -0.24}, "agreement": "The slab's 4 methods with dispersion agree on the sign, and span 0.20 eV, or 77% of r²SCAN+rVV10's value."}, {"quantity": "reaction energy with all the products on the surface, from the reactants apart", "eV": {"r²SCAN+rVV10": -2.45, "HSE06-D3(BJ)": -2.66, "optB88-vdW": -2.45, "rev-vdW-DF2": -2.3}, "agreement": "The slab's 4 methods with dispersion agree on the sign, and span 0.36 eV, or 15% of r²SCAN+rVV10's value."}], "notes": ["In the potential, 3 of the 15 paths that were found reached the product with no saddle.", "HSE06-D3(BJ)'s values are less sure, since the program warned of the surface before the step, the path's start, the saddle and the path's end (dispersion reference change)."], "states": [{"state": "the path's start", "is": "a minimum", "energy_eV": -0.4, "lengths_Å": {"Si73–Si50": 3.84, "Cl76–Si53": 2.76, "Si73–Cl76": 2.08, "Si50–Si53": 2.38}, "bonded_neighbours_Å": {"Si50": "Si53 2.38, Si42 2.39, Si41 2.39", "Si53": "Si45 2.34, Si44 2.34, Si50 2.38", "Si73": "H74 1.46, Cl75 2.02, Cl77 2.03, Cl76 2.08", "Cl76": "Si73 2.08"}, "loewdin_charges_e": {"Si50": -0.19, "Si53": 0.25, "Si73": 1.07, "Cl76": -0.14, "mean of all atoms": 0.04}, "gap_eV": {"r²SCAN+rVV10": 0.53, "HSE06-D3(BJ)": 0.9}, "dipole_e_Å": 0.04}, {"state": "the saddle", "is": "a saddle", "energy_eV": -0.26, "lengths_Å": {"Si73–Si50": 3.04, "Cl76–Si53": 2.39, "Si73–Cl76": 2.16, "Si50–Si53": 2.37}, "angles_deg": {"Cl76–Si73–Si50": 81, "Si53–Si50–Si73": 82, "Si73–Cl76–Si53": 104, "Si50–Si53–Cl76": 93}, "imaginary_wavenumber_per_cm": 87, "bonded_neighbours_Å": {"Si50": "Si42 2.37, Si53 2.37, Si41 2.37", "Si53": "Si45 2.34, Si44 2.35, Si50 2.37, Cl76 2.39", "Si73": "H74 1.46, Cl75 2.03, Cl77 2.06, Cl76 2.16", "Cl76": "Si73 2.16, Si53 2.39"}, "loewdin_charges_e": {"Si50": -0.18, "Si53": 0.27, "Si73": 0.99, "Cl76": -0.06, "mean of all atoms": 0.04}, "gap_eV": {"r²SCAN+rVV10": 0.59, "HSE06-D3(BJ)": 0.95}, "dipole_e_Å": -0.14}, {"state": "the path's end", "is": "a minimum", "energy_eV": -2.45, "lengths_Å": {"Si73–Si50": 2.33, "Cl76–Si53": 2.08, "Si73–Cl76": 4.03, "Si50–Si53": 2.41}, "bonded_neighbours_Å": {"Si50": "Si73 2.33, Si41 2.35, Si42 2.35, Si53 2.41", "Si53": "Cl76 2.08, Si45 2.36, Si44 2.36, Si50 2.41", "Si73": "H74 1.48, Cl77 2.06, Cl75 2.07, Si50 2.33", "Cl76": "Si53 2.08"}, "loewdin_charges_e": {"Si50": -0.01, "Si53": 0.38, "Si73": 0.81, "Cl76": -0.23, "mean of all atoms": 0.04}, "gap_eV": {"r²SCAN+rVV10": 0.65, "HSE06-D3(BJ)": 1.01}, "dipole_e_Å": -0.29}], "vibrations_at_its_top": {"method": "r²SCAN+rVV10, harmonic, with imaginary wavenumbers written as negative", "moving_atoms": "HCl3Si3", "zero_point_energy_less_the_reactants_eV": -0.0, "wavenumbers_per_cm": [2300, 777, 648, 550, 482, 415, 391, 377, 326, 285, 274, 209, 201, 181, 139, 91, 86, 49, 44, 14, -83]}, "positions_Å": {"the saddle": "Si41 4.21 6.78 13.74; Si42 6.81 9.38 13.75; Si44 6.65 4.08 13.74; Si45 9.52 6.95 13.74; Si50 5.91 7.68 15.14; Si53 7.55 6.05 14.65; Si73 6.62 6.95 18.00; H74 5.21 6.61 17.84; Cl75 7.31 8.86 18.05; Cl76 7.96 5.60 16.96; Cl77 7.06 6.24 19.89", "the path's end": "Si41 4.16 6.74 13.71; Si42 6.86 9.42 13.69; Si44 6.67 4.11 13.75; Si45 9.49 6.93 13.75; Si50 6.00 7.60 14.91; Si53 7.70 5.90 14.90; Si73 5.49 8.40 17.04; H74 5.16 7.41 18.08; Cl75 3.87 9.67 16.89; Cl76 8.19 5.41 16.86; Cl77 7.11 9.48 17.71"}}, {"sort": "a reaction in which its Si–Cl bond parts", "equation": "SiHCl₃ → SiHCl₂* + Cl*", "reacting_bonds": {"where_the_path's_search_began": "as in a pose that reacted while it was relaxed", "bonds_to_form": ["Si73–Si54", "Cl77–Si55"], "bonds_to_break": ["Si73–Cl77"]}, "outcome": "One saddle was found on the path.", "values": [{"quantity": "barrier, from the bound molecule to the highest saddle", "eV": {"r²SCAN+rVV10": 0.24, "HSE06-D3(BJ)": 0.24, "optB88-vdW": 0.28, "rev-vdW-DF2": 0.25}, "agreement": "The slab's 4 methods with dispersion span 0.04 eV, or 17% of r²SCAN+rVV10's value."}, {"quantity": "energy of the highest saddle, from the reactants apart", "eV": {"r²SCAN+rVV10": -0.18, "HSE06-D3(BJ)": -0.37, "optB88-vdW": -0.26, "rev-vdW-DF2": -0.18}, "agreement": "The slab's 4 methods with dispersion agree on the sign, and span 0.19 eV, or 106% of r²SCAN+rVV10's value."}, {"quantity": "reaction energy with all the products on the surface, from the reactants apart", "eV": {"r²SCAN+rVV10": -2.43, "HSE06-D3(BJ)": -2.65, "optB88-vdW": -2.43, "rev-vdW-DF2": -2.28}, "agreement": "The slab's 4 methods with dispersion agree on the sign, and span 0.37 eV, or 15% of r²SCAN+rVV10's value."}], "notes": ["Where two minima follow each other on the path, the saddle between them wasn't located. They can differ in conformation or in bonding.", "HSE06-D3(BJ)'s values are less sure, since the program warned of the surface before the step, the path's start, the saddle and the path's end (dispersion reference change)."], "states": [{"state": "the saddle", "is": "a saddle", "energy_eV": -0.18, "lengths_Å": {"Si73–Si54": 3.23, "Cl77–Si55": 2.44, "Si73–Cl77": 2.15}, "angles_deg": {"Cl77–Si73–Si54": 78, "Si73–Cl77–Si55": 107}, "imaginary_wavenumber_per_cm": 132, "bonded_neighbours_Å": {"Si54": "Si55 2.37, Si45 2.37, Si46 2.38", "Si55": "Si47 2.34, Si42 2.34, Si54 2.37, Cl77 2.44", "Si73": "H74 1.47, Cl75 2.03, Cl76 2.03, Cl77 2.15", "Cl77": "Si73 2.15, Si55 2.44"}, "loewdin_charges_e": {"Si54": -0.18, "Si55": 0.26, "Si73": 1.0, "Cl77": -0.07, "mean of all atoms": 0.04}, "gap_eV": {"r²SCAN+rVV10": 0.58, "HSE06-D3(BJ)": 0.94}, "dipole_e_Å": 0.08}, {"state": "the path's end", "is": "a minimum", "energy_eV": -2.43, "lengths_Å": {"Si73–Si54": 2.34, "Cl77–Si55": 2.08, "Si73–Cl77": 4.28}, "bonded_neighbours_Å": {"Si54": "Si73 2.34, Si45 2.35, Si46 2.35, Si55 2.41", "Si55": "Cl77 2.08, Si42 2.36, Si47 2.36, Si54 2.41", "Si73": "H74 1.48, Cl76 2.06, Cl75 2.06, Si54 2.34", "Cl77": "Si55 2.08"}, "loewdin_charges_e": {"Si54": -0.02, "Si55": 0.38, "Si73": 0.81, "Cl77": -0.23, "mean of all atoms": 0.04}, "gap_eV": {"r²SCAN+rVV10": 0.62, "HSE06-D3(BJ)": 0.98}, "dipole_e_Å": -0.27}]}], "rates": {"about": "Rates are by transition-state theory, from each named method's energies on r²SCAN+rVV10's structures, with a value for each temperature. The spread is the range of the methods' logarithms. rev-vdW-DF2 and optB88-vdW are close kin, so their agreement shows little. Gases are ideal, with their translation, rigid rotation, symmetry number and spin. Calculated vibrations are r²SCAN+rVV10's harmonic ones, of the whole molecule and of the surface's light atoms that it engages. A small imaginary one counts as real, and any under 50 cm⁻¹ is raised to that. Estimated vibrations come from a rule of ours, which turns a gas's rigid motions into soft vibrations and is fitted to calculated ones, so their prefactors are only typical ones. On 919 calculated states, most of them outside that fit, it misses the free energy's thermal part by 12% on average (about 13-fold in a rate at 280 °C), and by far more with bulky ligands, so it's shifted to match a like calculated state where there is one. Every site is taken to cover 0.2 nm², to match the calculated one, to ignore its neighbours and to trap each molecule that strikes it while it's empty. Desorption follows from that by detailed balance. “At once” marks a constant over kT/h, about 10¹³ s⁻¹, where this theory fails and no spread is given. A reaction's rate is how fast an unreacted site is converted for good, if that were its only reaction. A product can fall back until its by-product leaves, or until a further step uses it up, which is assumed to take a second. Only the time that a site spends unreacted is counted, so a rate can exceed that step's. The rate includes the wait for a molecule, so it can't exceed the collisions, and methods that all reach that limit may still differ on the barrier. Tunnelling, other conformers and a weakly bound molecule's free gliding are left out, so the spread isn't the whole error. These are single steps on an ideal face, and not rates of growth.", "celsius": [150, 250, 350, 450], "gas_pressure_Pa": 10, "log10_collisions_with_a_site_per_second": [4.3, 4.3, 4.3, 4.2], "the_whole_molecule": {"vibrations": "calculated", "entropy_of_adsorption_J_per_mol_K_at_250_C_and_1_bar": -148, "desorption": {"log10_prefactor_per_second_at_250_C": 15.8, "arrhenius_activation_energy_eV_at_250_C": {"r²SCAN+rVV10": 0.31, "rev-vdW-DF2": 0.32, "optB88-vdW": 0.43, "HSE06-D3(BJ)": 0.5}, "log10_rate_constant_per_second": {"r²SCAN+rVV10": [12.1, 12.8, "at once", "at once"], "rev-vdW-DF2": [11.9, 12.7, "at once", "at once"], "optB88-vdW": [10.7, 11.7, 12.3, 12.8], "HSE06-D3(BJ)": [9.8, 11.0, 11.7, 12.3], "spread": [2.3, 1.8, null, null]}}, "log10_share_of_sites_taken_if_it_did_not_react": {"r²SCAN+rVV10": [-7.7, -8.5, -9.0, -9.4], "rev-vdW-DF2": [-7.6, -8.4, -8.9, -9.3], "optB88-vdW": [-6.3, -7.4, -8.1, -8.6], "HSE06-D3(BJ)": [-5.5, -6.7, -7.5, -8.0], "spread": [2.2, 1.8, 1.5, 1.4]}}, "reactions": [{"equation": "SiHCl₃ → SiHCl₂* + Cl*", "vibrations": "calculated", "over_its_transition_state_from_the_bound_molecule": {"log10_prefactor_per_second_at_250_C": 11.8, "arrhenius_activation_energy_eV_at_250_C": {"r²SCAN+rVV10": 0.15, "rev-vdW-DF2": 0.19, "optB88-vdW": 0.23, "HSE06-D3(BJ)": 0.16}, "log10_rate_constant_per_second": {"r²SCAN+rVV10": [10.0, 10.3, 10.5, 10.7], "rev-vdW-DF2": [9.5, 10.0, 10.3, 10.5], "optB88-vdW": [9.0, 9.6, 9.9, 10.2], "HSE06-D3(BJ)": [9.9, 10.2, 10.5, 10.7], "spread": [1.0, 0.7, 0.6, 0.5]}}, "log10_reverse_rate_constant_per_second": {"r²SCAN+rVV10": [-13.6, -8.6, -5.3, -2.8], "rev-vdW-DF2": [-12.1, -7.4, -4.2, -1.9], "optB88-vdW": [-13.1, -8.2, -4.9, -2.5], "HSE06-D3(BJ)": [-13.9, -8.9, -5.5, -3.0], "spread": [1.8, 1.5, 1.3, 1.1]}, "log10_chance_that_a_colliding_molecule_reacts_before_it_leaves": {"r²SCAN+rVV10": [-2.1, -2.5, -2.7, -2.9], "rev-vdW-DF2": [-2.4, -2.7, -2.9, -3.1], "optB88-vdW": [-1.7, -2.1, -2.4, -2.6], "HSE06-D3(BJ)": [-0.3, -0.8, -1.3, -1.6], "spread": [2.1, 1.9, 1.6, 1.5]}, "log10_rate_per_site_per_second_if_it_were_the_only_reaction": {"r²SCAN+rVV10": [2.2, 1.8, 1.5, 1.4], "rev-vdW-DF2": [1.9, 1.6, 1.3, 1.2], "optB88-vdW": [2.7, 2.2, 1.8, 1.6], "HSE06-D3(BJ)": [4.1, 3.5, 3.0, 2.6], "spread": [2.2, 1.9, 1.7, 1.4]}}, {"equation": "SiHCl₃ → SiHCl₂* + Cl*", "vibrations": "calculated and estimated", "over_its_transition_state_from_the_bound_molecule": {"log10_prefactor_per_second_at_250_C": 12.0, "log10_rate_constant_per_second": {"r²SCAN+rVV10": [9.1, 9.6, 10.0, 10.3], "rev-vdW-DF2": [9.0, 9.5, 9.9, 10.2], "optB88-vdW": [8.7, 9.3, 9.7, 10.0], "HSE06-D3(BJ)": [9.1, 9.7, 10.0, 10.3], "spread": [0.4, 0.4, 0.3, 0.3]}}, "log10_rate_per_site_per_second_if_it_were_the_only_reaction": {"r²SCAN+rVV10": [1.4, 1.1, 1.0, 0.9], "rev-vdW-DF2": [1.4, 1.1, 1.0, 0.9], "optB88-vdW": [2.3, 1.9, 1.6, 1.5], "HSE06-D3(BJ)": [3.6, 2.9, 2.5, 2.3], "spread": [2.2, 1.8, 1.5, 1.4]}}]}, "run_times": ["placing of the adsorbate's starts, by geometry alone: 2 s on 4 vCPUs (Intel Xeon).", "relaxations with a learned potential, and not DFT, 2 runs (77 atoms): 2 to 26 s each on one shared H100.", "anneals by molecular dynamics, and relaxations with a learned potential, and not DFT, 3 runs (77 atoms): 24 to 77 s each on one shared H100.", "search for poses with the learned potential PET-MAD-S 1.6.0 and D3 (77 atoms): 742 s on 16 vCPUs (AMD EPYC).", "r²SCAN+rVV10 relaxation, with the learned potential PET-MAD choosing the steps, 12 runs (72 to 77 atoms): 32 to 214 s each on 16 vCPUs (AMD EPYC, Intel Xeon).", "r²SCAN+rVV10 single point, with a search for lower electronic states, 13 runs (72 to 77 atoms): 70 to 265 s each on 16 vCPUs (AMD EPYC, Intel Xeon).", "r²SCAN+rVV10 relaxation of a molecule in the DFT code, with the learned potential PET-MAD choosing the steps (5 atoms): 26 s on 8 vCPUs (AMD EPYC).", "r²SCAN+rVV10 single point of a molecule in the DFT code, with a search for lower electronic states (5 atoms): 28 s on 8 vCPUs (AMD EPYC).", "search for the step's paths with the learned potential PET-MAD and D3(BJ) (77 atoms): 1,235 s on 16 vCPUs (Intel Xeon).", "first guesses at the step's saddles with the learned potential PET-MAD and D3(BJ) (77 atoms): 308 s on 16 vCPUs (AMD EPYC).", "searches for saddles and their ends with a learned potential, and not DFT, 3 runs (77 atoms): 13 to 285 s each on one shared H100.", "turning groups about their bonds, with no energies: 2 s on 4 vCPUs (AMD EPYC).", "checks of the proposed structures with the learned potential PET-MAD and D3(BJ) (77 atoms): 71 s on 8 vCPUs (AMD EPYC).", "r²SCAN+rVV10 search for saddles and their ends in the DFT code, with the learned potential PET-MAD choosing the steps, 2 runs (77 atoms): 485 to 3,693 s each on 32 vCPUs (AMD EPYC, Intel Xeon).", "rev-vdW-DF2 single point of a molecule in the DFT code, with a search for lower electronic states (5 atoms): 17 s on 8 vCPUs (AMD EPYC).", "optB88-vdW single point of a molecule in the DFT code, with a search for lower electronic states (5 atoms): 17 s on 8 vCPUs (AMD EPYC).", "HSE06-D3(BJ) single point of a molecule in the DFT code, with a search for lower electronic states (5 atoms): 19 s on 8 vCPUs (AMD EPYC).", "rev-vdW-DF2 single point, with a search for lower electronic states, 2 runs (72 to 77 atoms): 58 to 60 s each on 16 vCPUs (AMD EPYC).", "optB88-vdW single point, with a search for lower electronic states, 2 runs (72 to 77 atoms): 51 to 57 s each on 16 vCPUs (AMD EPYC).", "HSE06-D3(BJ) single point, with a search for lower electronic states, 2 runs (72 to 77 atoms): 183 to 585 s each on 16 vCPUs (AMD EPYC, Intel Xeon).", "rev-vdW-DF2 single points on 3 structures in the DFT code, with a search for lower electronic states, 2 runs (77 atoms): 147 to 297 s each on 16 vCPUs (AMD EPYC).", "optB88-vdW single points on 3 structures in the DFT code, with a search for lower electronic states, 2 runs (77 atoms): 142 to 344 s each on 16 vCPUs (AMD EPYC, Intel Xeon).", "HSE06-D3(BJ) single points on 3 structures in the DFT code, with a search for lower electronic states, 2 runs (77 atoms): 844 to 1,413 s each on 16 vCPUs (AMD EPYC, Intel Xeon).", "r²SCAN+rVV10 force constants by finite differences in the DFT code, 6 runs (72 to 77 atoms): 78 to 1,527 s each on 16 vCPUs (AMD EPYC, Intel Xeon).", "r²SCAN+rVV10 force constants by finite differences in the DFT code (5 atoms): 114 s on 8 vCPUs (AMD EPYC)."]}